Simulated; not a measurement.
{"formula": "SnO2", "space_group": "P4_2/mnm", "property": "point defect", "of": {"defect": "Sr on Sn's site"}, "method": {"name": "HSE06 supercell at one k-point, with the atoms relaxed from where r²SCAN left them after a search in PBEsol, and corrected for its size", "program": "VASP 6.6.1, with our DFT code for the band gap and the permittivities, and pydefect 0.10.1 for the correction", "known_error": "This sort of defect wasn't checked systematically, but donors' levels deeper than 0.1 eV were 0.3 eV from measured ones on average, and anion vacancies' 0.5 eV; those tests had no relaxation in the hybrid. This method failed a later check on impurities of many sorts, though it would have passed without the cases in Ge. It missed 11 of 52 measured levels, and we allowed at most a fifth. With each missed one put at a band edge, it was off by 17% of the gap on average, and a guess of mid-gap by 24%. That leaves out 54 more, which it hadn't settled or hadn't been run for. Of the 33 in hosts other than Ge it missed 2, and was off by 9%, against that guess's 24%."}, "notes": ["Charges from +2 to −2 were calculated, in a supercell of 72 atoms whose images lie 9.5 Å apart. There, at one mean-value k-point, away from Γ, VASP relaxed 21 defect structures with PBEsol, and then, with r²SCAN, the best at each charge that the defect held. A relaxation stops, often at its first step in the second functional, once it is predicted to gain under 4 meV more in the first or 8 meV in the second, and that gain is counted. One that runs out of steps may have up to 50 meV left. The size correction (after Kumagai and Oba) uses a static permittivity of 9.6 to 11.9 by axis.", "Only the nearest neighbours are listed, so longer bonds may be left out.", "The remaining notes are on the crystal's structure and ground state.", "The gap of an oxide of Zn, Cd, In or tetravalent Sn in r²SCAN is often half the real one."], "caution": "Some of these results are doubtful; see the notes after them.", "structure": {"cell": {"a": 4.76, "c": 3.201}, "sites": [["Sn", "2a", 0, 0, 0], ["O", "4f", 0.3059, 0.3059, 0]], "relaxed_in": "r²SCAN", "starting_structure": "a measured one from the Crystallography Open Database"}, "values": {"stable_charges": null, "transition_levels": null}, "ground_state": {"method": "r²SCAN", "program": "our DFT code", "energy_above_hull_meV_per_atom": 0, "magnetic_order": "none"}, "notes_on_the_results": {"notes": ["The defect's levels aren't settled, since at a charge of +2 a run didn't finish or didn't settle. The study goes on without counting those runs of the defect, so none of the numbers below is settled.", "VASP then relaxed the perfect cell and six of the defect's structures in HSE06, on the same lattice. The perfect cell's atoms hardly moved. The valence-band top is the perfect cell's highest level, moved by r²SCAN's step from its k-point to the true top, and the gap of 2.8 eV is HSE06's by our DFT code. These values leave out spin–orbit coupling, which hardly changes the ground state's gap.", "As the Fermi level rises through the gap, the defect's charge goes from +1 to −1, then −2. (+1/−1) lies 0.66 eV above the valence-band top and 2.18 eV below the conduction-band bottom. It takes more than one electron at once (negative U), and there the charge 0 lies 0.13 eV higher. (−1/−2) lies 1.07 eV above the valence-band top and 1.77 eV below the conduction-band bottom.", "Counting from the valence-band top, the study from r²SCAN's energies, in the same gap, has (0/−1) unsettled at 0.13 eV; (−1/−2) at 1.45 eV. That study's energy at a charge of −1 isn't plain r²SCAN's, whose self-interaction tends to spread a carrier. The trapped hole's energy is taken from its orbital, as calculated in the same structure without that carrier.", "At a charge of −2, it has 6 O at 2.27 to 2.34 Å, where Sn had 6 O at 2.06 Å. At a charge of −1, with one unpaired electron and 80% of the atoms' spin on one O, it has 6 O at 2.27 to 2.45 Å, where Sn had 6 O at 2.06 Å. At a charge of +1, with one unpaired electron and 89% of the atoms' spin on two O, it has 6 O at 2.24 to 2.53 Å, where Sn had 6 O at 2.06 Å, and lies 0.6 Å off the site, and one O atom has moved 1.1 Å off its site, and two O have formed a bond of 1.46 Å.", "At a charge of +2 the run of a structure that isn't among the stable ones in r²SCAN didn't finish soundly, and is left out.", "The defect's own relaxation in HSE06 gained 0.45 eV at +1, 0.05 eV at 0, 0.39 eV at −1 and 0.01 eV at −2. With self-interaction taken out, the study in r²SCAN traps a hole 1.45 eV from the valence-band top, at a charge of −1. Methods can differ by half an eV or more on such a carrier, even on one structure.", "At a charge of −1 the defect can capture an electron from the conduction-band bottom, which frees 1.77 eV. Its luminescence isn't settled, since its levels aren't, so these numbers are only for information. The atoms then move, by 2.7 amu^½ Å in mass-weighted distance, and give 1.13 eV to phonons, so the emission peaks at 0.63 eV. Of that relaxation, 0.28 eV is the correction for the cell's size, mostly for the ions' polarisation beyond it. The motion and its forces are only those within the cell. By the forces that set off that motion, the phonons' mean energy is 49 meV, and so the Huang–Rhys factor is 23. That makes the band 0.56 eV wide at half its height in the cold, and 0.65 eV at 300 K. The two states' parabolas cross 0.09 eV up, which is the classical barrier to capture without light. Any error in HSE06's gap passes into these energies.", "At a charge of +2 and 0 at least one starting structure didn't settle, or rearranged the whole cell, and is left out.", "No functional gave this defect settled charges or levels, so there are none to compare.", "Across a series of dopants on Sn's site in this crystal, r²SCAN, HSE06 and DD-RSH-CAM only partly agree on the trend of the levels that all three give as values. Among 12 dopants, 15 pairs of those levels have the same charges and lie at least 5% of the gap apart in some functional, and all three put 10 of these pairs in the same order. That leaves out any level that one of them doesn't settle, on which they may agree less. On whether a dopant can turn positive, negative, both or neither anywhere in the gap, they agree for 8 of the 12 whose stable charges all three give."]}, "run_times": {"this_property": ["Our DFT code, r²SCAN single point (6 atoms, 175 k-points): 2 s on 4 vCPUs (AMD EPYC).", "Our DFT code, HSE06 single point (6 atoms, 175 k-points): 9 s on 16 vCPUs (AMD EPYC).", "Our DFT code, r²SCAN single point with band energies (6 atoms, 250 k-points, bands at 4 k-points): 5 s on 4 vCPUs (AMD EPYC).", "Our DFT code, r²SCAN DFPT Γ-point phonons, permittivity and Born charges with their ground state (6 atoms, 192 k-points, further k-points of its own for the field's response): 4 s on one H100 GPU.", "pydefect, finite-size charge corrections, 28 runs: 2 to 6 s each on 4 vCPUs, summing to 75 s.", "Its runs, timed or not, include those on the perfect crystal, and the semilocal search for the defect's structures."]}}